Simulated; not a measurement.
{"formula": "Rb6OTe2", "space_group": "P-3m1", "property": "Bader charges", "method": {"name": "r²SCAN+rVV10, with Bader's analysis of the density", "program": "our DFT code", "known_error": "In our tests on over 100 crystals, our DFT code's and VASP's mean charges of an element differed by 0.01 e in the median, and by about 0.3 e at most, in perchlorates, where our DFT code's match a calculation with all the electrons."}, "notes": ["A Bader charge is not an oxidation state: in a salt it's usually smaller, and in an alloy it also counts how the atoms share the space.", "Our own script averages the atoms' charges, and gives any maximum of the density on a bond between two like atoms of a non-metal or metalloid to those atoms.", "The values leave out spin–orbit coupling.", "The remaining notes are on the crystal's structure and ground state.", "The gap in r²SCAN+rVV10 is typically 20 to 30% too narrow, by our tests."], "structure": {"cell": {"a": 7.793, "c": 6.181}, "sites": [["Rb", "6i", 0.1718, 0.8282, 0.2268], ["O", "1a", 0, 0, 0], ["Te", "2d", "1/3", "2/3", 0.7383]], "relaxed_in": "r²SCAN+rVV10", "starting_structure": "a calculated one from the Alexandria database"}, "values": {"mean_charges_e": {"Rb": 0.75, "O": -1.5, "Te": -1.49}, "mean_basin_volumes_Å3": {"Rb": 29.7, "O": 20.8, "Te": 62.0}}, "ground_state": {"method": "r²SCAN+rVV10", "program": "our DFT code", "energy_above_hull_meV_per_atom": 0, "magnetic_order": "none"}, "run_times": {"this_property": ["Our DFT code, r²SCAN+rVV10 single point with Bader charges (9 atoms, 150 k-points): 34 s on 4 vCPUs (Intel Xeon)."]}}